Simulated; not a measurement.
{"formula": "C2O5F2", "space_group": "P4_12_12", "property": "orbital make-up of the electronic states", "method": {"name": "r²SCAN+rVV10, with Löwdin's projections of the states", "program": "our DFT code", "known_error": "In our tests on 61 crystals, our DFT code and VASP agreed within 0.05 eV on a centre and 1 point on a share nine times in ten, but another choice of orbitals often changes a share by 10 to 60% of itself, and typically moves a centre by 0.1 eV, or by 0.3 for an early metal's d and 0.7 for a metal's p."}, "notes": ["Our DFT code projects the states on free atoms' orbitals, made orthogonal by Löwdin's method, and our own script averages over energy, so counts and shares are approximate.", "A shell's centre is the mean energy of the middle 80% of its filled states, over all its element's atoms, and its marks are the means around their 10% and 90% points. Its count includes its share of the bonds, so a formally empty shell has one too.", "What a shell has below the lowest energy that is counted, as in the 2s bands of N, O and F, is left out, so its count can be short.", "Energies are from the valence-band top, and states are counted down to −12 eV. A shell may have gaps between its marks, so its centre is a mean and needn't be a level. Weight in a distant band can pull a mark far out, and the centre too.", "The shares of the highest filled and the lowest empty state are means over any states that are degenerate with them. Those within 0.3 eV can differ, since a flatter band nearby can outweigh that state.", "The rest of the states lies in shells that aren't named, such as most elements' outer s, or in no orbital, as between the atoms.", "The remaining notes are on the crystal's structure and ground state.", "In a crystal of molecules, the gap in r²SCAN+rVV10 was typically 35 to 45% narrower than by G₀W₀ in our tests."], "values": {"filled_shells": {"C 2p": {"electrons_per_atom": 1.4, "centre_eV": -5.73, "lower_mark_eV": -8.2, "upper_mark_eV": -1.8}, "O 2p": {"electrons_per_atom": 4.2, "centre_eV": -3.09, "lower_mark_eV": -7.8, "upper_mark_eV": -0.3}, "F 2p": {"electrons_per_atom": 5.3, "centre_eV": -4.66, "lower_mark_eV": -8.4, "upper_mark_eV": -2.1}}, "shares_within_0.3_eV_of_the_valence_band_top_percent": {"O 2p": 93, "F 2p": 3, "C 2p": 1, "the rest": 3}, "shares_within_0.3_eV_of_the_conduction_band_bottom_percent": {"O 2p": 74, "C 2p": 6, "F 2p": 3, "the rest": 16}, "shares_of_the_highest_filled_state_percent": {"O 2p": 94, "F 2p": 2, "C 2p": 1, "the rest": 3}, "shares_of_the_lowest_empty_state_percent": {"O 2p": 73, "C 2p": 6, "F 2p": 3, "the rest": 17}}, "structure": {"cell": {"a": 5.997, "c": 11.788}, "sites": [["C", "8b", 0.2004, 0.2644, 0.204], ["O", "4a", 0.6455, 0.6455, 0], ["O", "8b", 0.0797, 0.165, 0.2872], ["O", "8b", 0.1427, 0.3352, 0.1153], ["F", "8b", 0.0952, 0.7711, 0.0056]], "relaxed_in": "r²SCAN+rVV10", "starting_structure": "a calculated one from the Materials Cloud three-dimensional crystals database, as copied in the data set Massive Atomic Diversity"}, "ground_state": {"method": "r²SCAN+rVV10", "program": "our DFT code", "energy_above_hull_meV_per_atom": 286, "magnetic_order": "none"}, "run_times": {"this_property": ["Our DFT code, r²SCAN+rVV10 single point with density of states (36 atoms, 75 k-points, 500-point k-mesh for the density of states): 98 s on 16 vCPUs (Intel Xeon)."]}}